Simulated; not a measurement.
{"formula": "C9H10ClNO", "space_group": "P-1", "property": "Bader charges", "method": {"name": "r²SCAN+rVV10, with Bader's analysis of the density", "program": "our DFT code", "known_error": "In our tests on over 100 crystals, our DFT code's and VASP's mean charges of an element differed by 0.01 e in the median, and by about 0.3 e at most, in perchlorates, where our DFT code's match a calculation with all the electrons."}, "notes": ["Sites are numbered by element in the order of the structure's list, and are given only where an element's atoms differ by 0.05 e or more.", "A Bader charge is not an oxidation state: in a salt it's usually smaller, and in an alloy it also counts how the atoms share the space.", "Our own script averages the atoms' charges, and gives any maximum of the density on a bond between two like atoms of a non-metal or metalloid to those atoms.", "The remaining notes are on the crystal's structure and ground state.", "In a crystal of molecules, the gap in r²SCAN+rVV10 was typically 35 to 45% narrower than by G₀W₀ in our tests."], "values": {"mean_charges_e": {"C": 0.19, "H": 0.11, "O": -1.24, "N": -1.32, "Cl": -0.28}, "charges_of_unlike_sites_e": {"C1": -0.03, "C2": 0.63, "C3": 0.03, "C4": 0.32, "C5": -0.02, "C6": 0.01, "C7": 0.85, "C8": -0.05, "C9": -0.04, "H1": 0.06, "H2": 0.06, "H3": 0.06, "H4": 0.07, "H5": 0.55, "H6": 0.05, "H7": 0.08, "H8": 0.06, "H9": 0.1, "H10": 0.06}, "mean_basin_volumes_Å3": {"C": 9.6, "H": 5.7, "O": 15.9, "N": 13.0, "Cl": 31.8}}, "structure": {"cell": {"a": 6.218, "b": 6.887, "c": 10.181, "alpha": 98.28, "beta": 95.95, "gamma": 104.86}, "sites": [["C", "2i", 0.0303, 0.2663, 0.1219], ["C", "2i", 0.0326, 0.758, 0.0206], ["C", "2i", 0.0808, 0.7767, 0.6611], ["C", "2i", 0.0927, 0.2823, 0.7609], ["C", "2i", 0.1426, 0.3095, 0.4011], ["C", "2i", 0.1369, 0.796, 0.7972], ["C", "2i", 0.2636, 0.3521, 0.1829], ["C", "2i", 0.2715, 0.8466, 0.0839], ["C", "2i", 0.3083, 0.3729, 0.3253], ["H", "2i", 0.009, 0.1256, 0.7121], ["H", "2i", -0.0063, 0.3815, 0.7288], ["H", "2i", 0.1825, 0.3228, 0.5087], ["H", "2i", 0.2594, 0.3301, 0.7325], ["H", "2i", 0.2848, 0.3634, 0.9611], ["H", "2i", 0.2934, 0.8505, 0.1916], ["H", "2i", 0.3111, 0.8588, 0.8419], ["H", "2i", 0.3314, 1.0026, 0.0653], ["H", "2i", 0.3757, 0.7573, 0.0385], ["H", "2i", 0.4817, 0.436, 0.3724], ["O", "2i", 0.4232, 0.4054, 0.1145], ["N", "2i", 0.1246, 0.2998, 0.9056], ["Cl", "2i", 0.2849, 0.8693, 0.5632]], "relaxed_in": "r²SCAN+rVV10", "starting_structure": "a measured one from the Crystallography Open Database"}, "ground_state": {"method": "r²SCAN+rVV10", "program": "our DFT code", "energy_above_hull_meV_per_atom": 232, "magnetic_order": "none"}, "notes_on_the_results": {"notes": ["The remaining notes are on the crystal's structure and ground state.", "Its volume ends 8% smaller than in the measured structure from which it began. The calculation leaves out thermal and zero-point expansion."]}, "run_times": {"this_property": ["Our DFT code, r²SCAN+rVV10 single point with Bader charges (44 atoms, 112 k-points): 34 s on 16 vCPUs (Intel Xeon)."]}}